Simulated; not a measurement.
{"formula": "Na2PdH4", "space_group": "I4/mmm", "property": "Seebeck coefficient against doping and temperature", "of": {"carriers": "electrons"}, "method": {"name": "Boltzmann equation at a constant relaxation time, on HSE06's bands with spin–orbit coupling, as our own script fitted them to its levels and r²SCAN's", "program": "The DFT code and BoltzTraP2 26.3.1", "known_error": "In our only tests with gaps over 1 eV in r²SCAN, on three oxides and TiCoSb, whose gaps reach 2.2 eV, it fell short of all 14 measured coefficients, typically by a third."}, "notes": ["BoltzTraP2 interpolated the bands from 206 k-points that symmetry leaves distinct, and misses further points near the edges by about 1 meV.", "Each mass is that of one parabolic band with as many electrons and the same conductivity or Seebeck coefficient.", "The values without an axis are for grains of all orientations side by side.", "While one sign of carrier conducts, the coefficient depends on how the relaxation time changes with energy, and not on its length. The second set of values has scattering in proportion to the density of states, which in doped crystals missed measurements by more, nearly always falling short, and sometimes had the wrong sign.", "The highest power factor is sought among the dopings of 10¹⁷ to 10²¹ per cm³ that give the coefficient the carriers' own sign, and leave the Fermi level within 0.5 eV of the gap.", "Doping only moves the Fermi level in the static crystal's bands, which is crude at 10²¹ per cm³. Phonon drag and polarons are left out, and whether the crystal can be so doped or so heated isn't calculated.", "The remaining notes are on the crystal's structure and ground state.", "The gap in r²SCAN is typically 20 to 30% too narrow, by our tests."], "values": {"net_doping_per_cm3": [1e+18, 1e+19, 1e+20, 1e+21], "seebeck_coefficient_microvolt_per_K": {"300 K": [-474, -284, -122, -31], "600 K": [-579, -382, -196, -60], "900 K": [-635, -437, -245, -87]}, "seebeck_coefficient_with_scattering_by_density_of_states_microvolt_per_K": {"300 K": [-384, -200, -81, -18], "600 K": [-507, -313, -145, -37], "900 K": [-573, -376, -192, -55]}, "seebeck_coefficient_by_axis_microvolt_per_K": {"a": {"300 K": [-489, -297, -127, -32], "600 K": [-588, -391, -201, -62], "900 K": [-641, -443, -250, -89]}, "c": {"300 K": [-457, -267, -113, -29], "600 K": [-566, -370, -187, -58], "900 K": [-625, -427, -237, -83]}}, "conductivity_over_relaxation_time_1e18_per_ohm_m_s": {"300 K": [0.057, 0.58, 5.8, 56], "600 K": [0.058, 0.58, 5.8, 55], "900 K": [0.057, 0.57, 5.7, 55]}, "conductivity_over_relaxation_time_by_axis_1e18_per_ohm_m_s": {"a": {"300 K": [0.047, 0.48, 5.3, 55], "600 K": [0.052, 0.52, 5.4, 54], "900 K": [0.053, 0.54, 5.4, 54]}, "c": {"300 K": [0.078, 0.77, 6.9, 58], "600 K": [0.07, 0.69, 6.6, 58], "900 K": [0.065, 0.65, 6.4, 57]}}, "fermi_level_above_the_conduction_band_bottom_eV": {"300 K": [-0.07, 0.0, 0.09, 0.37], "600 K": [-0.2, -0.08, 0.06, 0.37], "900 K": [-0.36, -0.18, 0.02, 0.36]}, "conductivity_mass_in_electron_masses": {"300 K": [0.49, 0.49, 0.48, 0.5], "600 K": [0.49, 0.49, 0.49, 0.51], "900 K": [0.49, 0.49, 0.49, 0.51]}, "seebeck_mass_in_electron_masses": {"300 K": [0.86, 0.89, 0.99, 1.0], "600 K": [0.97, 0.98, 1.0, 1.0], "900 K": [1.0, 1.0, 1.0, 1.0]}, "highest_power_factor_over_relaxation_time_1e10_W_per_m_K2_s": {"300 K": 8.7, "600 K": 25, "900 K": 45}, "doping_at_that_power_factor_per_cm3": {"300 K": 1e+20, "600 K": 3e+20, "900 K": 5e+20}, "seebeck_coefficient_at_that_power_factor_microvolt_per_K": {"300 K": -117, "600 K": -127, "900 K": -132}, "gap_of_these_bands_eV": 3.43}, "structure": {"cell": {"a": 5.274, "c": 6.511}, "sites": [["Na", "4d", 0, 0.5, 0.25], ["Pd", "2a", 0, 0, 0], ["H", "8h", 0.22, 0.22, 0]], "relaxed_in": "r²SCAN", "starting_structure": "a calculated one from the Materials Project"}, "ground_state": {"method": "r²SCAN", "program": "dft", "energy_above_hull_meV_per_atom": 0, "magnetic_order": "none"}, "notes_on_the_results": {"notes": ["The bands are r²SCAN's, corrected by a fit to HSE06's own levels at 80 k-points. Near the edges the fit misses a point that is left out of it by about 13 meV, on average.", "The bands have a gap of 3.43 eV, against a gap of 2.50 eV in r²SCAN with spin–orbit coupling.", "Within 0.3 eV of their bottom, the conduction bands have minima at the zone-boundary point k = (0, 0, 1) (one valley) and at the zone-boundary point k = (0.5, 0.5, 0.5) (2 valleys, 0.04 eV higher). Here k is in the reciprocal axes of the conventional cell. Near the valence band's top the fit misses one of HSE06's own levels by 50 meV. Valleys with a barrier of under 15 meV between them count as one."]}, "run_times": {"this_property": ["r²SCAN+SOC single point with band energies, 3 runs (7 atoms, 5×5×5 k-mesh): from 8 s (bands at 50 k-points) to 10 s (bands at 92 k-points) on 16 vCPUs (Intel Xeon), summing to 27 s.", "r²SCAN+SOC single point with band energies, 3 runs (7 atoms, 5×5×5 k-mesh): from 11 s (bands at 12 k-points) to 15 s (bands at 30 k-points) on 4 vCPUs (Intel Xeon), summing to 39 s.", "Gaussian-process model of a hybrid's correction to the bands, 4 runs: 1 to 2 s each on 4 vCPUs (AMD EPYC), summing to 5 s.", "HSE06+SOC single point with band energies, 3 runs (7 atoms, 75 k-points, light settings): from 33 s (bands at 20 k-points) to 41 s (bands at 28 k-points) on 16 vCPUs (Intel Xeon), summing to 1.9 min.", "BoltzTraP2, band interpolation and Boltzmann transport (7 atoms, 5 bands, 206 irreducible k-points): 8 s on 4 vCPUs (AMD EPYC).", "BoltzTraP2, band interpolation and search for valleys (7 atoms, 5 bands, 206 irreducible k-points): 4 s on 4 vCPUs (AMD EPYC).", "Together these used 41 vCPU-minutes."]}}